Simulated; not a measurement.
{"formula": "RbBaInBr6", "space_group": "P-31c", "property": "orbital make-up of the electronic states", "method": {"name": "r²SCAN+rVV10, with Löwdin's projections of the states", "program": "our DFT code", "known_error": "In our tests on 61 crystals, our DFT code and VASP agreed within 0.05 eV on a centre and 1 point on a share nine times in ten, but another choice of orbitals often changes a share by 10 to 60% of itself, and typically moves a centre by 0.1 eV, or by 0.3 for an early metal's d and 0.7 for a metal's p."}, "notes": ["Our DFT code projects the states on free atoms' orbitals, made orthogonal by Löwdin's method, and our own script averages over energy, so counts and shares are approximate.", "A shell's centre is the mean energy of the middle 80% of its filled states, over all its element's atoms, and its marks are the means around their 10% and 90% points. Its count includes its share of the bonds, so a formally empty shell has one too.", "Energies are from the valence-band top, and states are counted down to −17 eV. A shell may have gaps between its marks, so its centre is a mean and needn't be a level. Weight in a distant band can pull a mark far out, and the centre too.", "The shares of the highest filled and the lowest empty state are means over any states that are degenerate with them. Those within 0.3 eV can differ, since a flatter band nearby can outweigh that state.", "The rest of the states lies in shells that aren't named, such as most elements' outer s, or in no orbital, as between the atoms. Most metals' empty p shells aren't projected on, so their neighbours' counts and shares take in part of that weight.", "The empty d shell of Ba is projected on for the shares, and not for the counts.", "The d shell of Ba is wide enough to take in part of the neighbours' states, so its weight in the filled states can be too high.", "These states are calculated without spin–orbit coupling, which would split Ba 5p, Br 4p, In 5p and Rb 4p.", "The remaining notes are on the crystal's structure and ground state.", "The gap of a halide in r²SCAN+rVV10 is typically 25 to 35% too narrow, by our tests."], "values": {"filled_shells": {"Rb 4p": {"electrons_per_atom": 6.0, "centre_eV": -8.95, "lower_mark_eV": -9.0, "upper_mark_eV": -8.9}, "Ba 5p": {"electrons_per_atom": 6.0, "centre_eV": -11.15, "lower_mark_eV": -11.7, "upper_mark_eV": -11.1}, "In 5s": {"electrons_per_atom": 0.9, "centre_eV": -5.33, "lower_mark_eV": -13.6, "upper_mark_eV": -4.4}, "In 5p": {"electrons_per_atom": 1.5, "centre_eV": null, "lower_mark_eV": null, "upper_mark_eV": -2.2}, "Br 4p": {"electrons_per_atom": 5.6, "centre_eV": -0.98, "lower_mark_eV": -2.5, "upper_mark_eV": -0.2}}, "shares_within_0.3_eV_of_the_valence_band_top_percent": {"Br 4p": 98, "Ba 5d": 1, "the rest": 1}, "shares_within_0.3_eV_of_the_conduction_band_bottom_percent": {"In 5s": 47, "Br 4p": 36, "Ba 5d": 7, "the rest": 10}, "shares_of_the_highest_filled_state_percent": {"Br 4p": 99, "the rest": 1}, "shares_of_the_lowest_empty_state_percent": {"In 5s": 40, "Br 4p": 28, "Ba 5d": 5, "the rest": 28}}, "structure": {"cell": {"a": 7.852, "c": 13.095}, "sites": [["Rb", "2b", 0, 0, 0], ["Ba", "2c", "1/3", "2/3", 0.25], ["In", "2d", "2/3", "1/3", 0.25], ["Br", "12i", 0.0507, 0.3935, 0.6295]], "relaxed_in": "r²SCAN+rVV10", "starting_structure": "a calculated one from the Alexandria database"}, "ground_state": {"method": "r²SCAN+rVV10", "program": "our DFT code", "energy_above_hull_meV_per_atom": 79, "magnetic_order": "none"}, "notes_on_the_results": {"notes": ["Part of In 5p lies far down, among the s bands, which pull its lower mark down to −13.4 eV, and can pull its centre too, which comes out at −6.01 eV, so neither is given as a value.", "The highest energy at which Rb 4p holds most of the states is −8.92 eV, and the next band begins 4.35 eV above that. The highest energy at which Ba 5p holds most of the states is −11.07 eV, and the next band begins 2.10 eV above that."]}, "run_times": {"this_property": ["Our DFT code, r²SCAN+rVV10 single point with density of states, 2 runs (18 atoms, 48 k-points, 320-point k-mesh for the density of states): 49 to 51 s each on 16 vCPUs (Intel Xeon).", "Of these, the runs added for the analysis of the shells (methods run: r²SCAN+rVV10) used 13 vCPU-minutes.", "Of these, the runs added for the analysis of the band edges (methods run: r²SCAN+rVV10) used 14 vCPU-minutes.", "A calculation may also rest on runs that weren't added for it."]}}